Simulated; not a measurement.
{"formula": "Ta5RhPt4", "space_group": "P4/mmm", "property": "optical response and colour of a metal", "method": {"name": "r²SCAN", "program": "dft", "known_error": "In our tests on 21 metals, its reflectance near 633 nm missed the measured one by 4 percentage points in the median, but by 19 to 28 in copper, TiN and AuAl₂, and in an earlier test by 38 in VN."}, "notes": ["The spectrum is that of independent particles, without local fields or spin–orbit coupling. The free electrons' damping isn't calculated, but taken as 0.1 eV. The transitions between bands are smeared by 0.1 eV, and their lifetimes, which would smooth peaks and dips, are left out.", "A reflectance is a flat surface's at normal incidence, and the colour is that of its mirror reflection in daylight. They and ε are means over polarisations. The film is free-standing and has that mean ε, and the sunlight is AM1.5G. The sphere is far smaller than the wavelength, and a value for a range is a mean over photon energy.", "The lowest plasmon is taken as the first energy at which ε₁ rises through zero with an ε₂ under 2, or under 5 if that zero is sharp. The strongest peak of energy loss can lie far higher. Over 8 eV ε₁ often grazes zero, so the plasmon can be many eV wide, and another zero could have counted. Its energy hasn't been tested against measurement."], "structure": {"cell": {"a": 2.81, "c": 20.286}, "sites": [["Ta", "1a", 0, 0, 0], ["Ta", "2g", 0, 0, 0.202], ["Ta", "2g", 0, 0, 0.4046], ["Rh", "1d", 0.5, 0.5, 0.5], ["Pt", "2h", 0.5, 0.5, 0.1009], ["Pt", "2h", 0.5, 0.5, 0.3022]], "relaxed_in": "r²SCAN", "starting_structure": "a calculated one from the Alexandria database"}, "values": {"unscreened_plasma_energy_of_free_electrons_eV": 6.12, "least_unscreened_plasma_energy_over_polarisations_eV": 5.16, "polarisation_of_plasmon_and_onset": "across c", "lowest_plasmon_eV": 14.38, "interband_onset_eV": null, "reflectance_percent": {"450 nm": 56, "550 nm": 60, "633 nm": 61, "650 nm": 61}, "permittivity_at_633_nm": {"ε1": -3.5, "ε2": 32}, "interband_ε2": {"0.5 eV": 49, "0.75 eV": 30, "1 eV": 29, "1.25 eV": 26, "1.5 eV": 28, "2 eV": 31, "3 eV": 13, "5 eV": 12}, "plasmonic_quality_−ε1/ε2_at_633_nm": 0.11, "colour_CIELAB": {"L*": 82, "a*": -1, "b*": 3, "C*": 4}, "sunlight_absorbed_by_an_opaque_piece_percent": 37, "daylight_through_a_10_nm_film_percent": 16, "width_of_hyperbolic_range_eV": 0.0, "absorption_of_a_small_sphere_in_water_um2_per_um3": {"400 to 700 nm": 13, "700 to 1350 nm": 4.9}, "mean_interband_ε2_from_800_to_2500_nm": 30}, "ground_state": {"method": "r²SCAN", "program": "dft", "energy_above_hull_meV_per_atom": 17, "magnetic_order": "none"}, "notes_on_the_results": {"notes": ["The free electrons' plasma energy is 6.12 eV (6.6 across c and 5.2 along c). The plasmon is given for light polarised across c, where the crystal conducts best. That polarisation's ε₁ first rises through zero at 1.27 eV, but with an ε₂ of 33 that is too damped to count as a plasmon. The lowest zero that is sharp, or has little loss, is the plasmon at 14.38 eV.", "Up to 8 eV, the mean ε₂ of the transitions between bands has a local peak of 34 at 1.8 eV. For light polarised across c, the ε₂ of the transitions between bands is already over 1 at 0.3 eV, the lowest energy that is looked at, so no onset is given. A clear window, in which it stays under 1 just above the plasmon, is looked for only where the plasmon lies under 5 eV.", "At 633 nm, by axis, ε is −5.1 + 41i across c and −0.20 + 15i along c. Depending on the polarisation, it reflects 66% across c and 49% along c, a contrast of 17 points.", "The absorption of a small sphere of it in water has no strong, clear peak between 0.5 and 5 eV, but rises to 40 μm² per μm³ by 5 eV. The sphere's plasmon needs ε₁ near −3.5 and a small ε₂.", "From 3.75 eV to 5.96 eV, ε₁ is negative for one polarisation and positive for another, and that is the widest of several such stretches. But to count as hyperbolic it has to be larger in size than ε₂ in both, and no such range is 0.05 eV wide. Within that stretch it comes nearest at 5.36 eV, where ε is −3.2 + 10i across c and 4.4 + 14i along c."]}, "run_times": {"this_property": ["r²SCAN single point with independent-particle optics (10 atoms, 484 k-points, 242-point k-mesh for the optics, 179 bands, k·p interpolation between the k-points): 3.2 min on 4 vCPUs (AMD EPYC)."]}}